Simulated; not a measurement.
{"formula": "SrLaIr4", "space_group": "F-43m", "property": "plasma frequency and Fermi velocity", "method": {"name": "r²SCAN", "program": "The DFT code and BoltzTraP2 26.3.1", "known_error": "In our tests on 28 metals, its plasma frequencies missed the measured ones by 13% in the median and were mostly too high, most of all in the magnets Fe and FeSn, at 1.7 and 2.6 times the measured."}, "notes": ["BoltzTraP2 interpolated the bands from 72 irreducible k-points. The sums over the Fermi surface are at 300 K, without spin–orbit coupling. The plasma frequency is Drude's, unscreened. All electrons are taken to have one mean free path λ, which isn't calculated. Correlations that make electrons heavier are left out.", "These are the figures of the magnetic order that is given, and can change much with that order."], "caution": "The crystal's structure or ground state is in some doubt; see the notes after the results.", "values": {"plasma_frequency_eV": 3.16, "rms_fermi_velocity_1e5_m_per_s": 2.57, "resistivity_times_mean_free_path_1e-16_ohm_m2": 14.9, "spin_polarisation_of_current_percent": 3}, "structure": {"cell": {"a": 7.701}, "sites": [["Sr", "4a", 0, 0, 0], ["La", "4c", 0.25, 0.25, 0.25], ["Ir", "16e", 0.6251, 0.6251, 0.6251]], "relaxed_in": "r²SCAN", "starting_structure": "a calculated one from the Alexandria database"}, "ground_state": {"method": "r²SCAN", "program": "dft", "energy_above_hull_meV_per_atom": 17, "magnetic_order": "ferromagnetic", "kind_of_order_is_decided_in_this_method": false}, "notes_on_the_results": {"notes": ["The mean plasma frequency is 2.27 eV for the majority spin and 2.20 eV for the minority spin, which add in squares. In these sums the two spins have 0.38 and 0.72 states per eV and atom, with root-mean-square velocities of 3.14 and 2.21 × 10⁵ m/s. With one relaxation time, the current's spin polarisation is 3%, in favour of the majority spin.", "The remaining notes are on the crystal's structure and ground state.", "The magnetic order is undecided, since the lowest states are too close to rank with confidence. DFT often gives a metal weak moments that the real one lacks, so this one's may not be real.", "The moments vanish in a run with spin–orbit coupling, so the magnetic order that is given may exist only without it."]}, "run_times": {"this_property": ["r²SCAN single point with band energies, 2 runs (6 atoms, 9×9×9 k-mesh, spin-polarised): 24 s (bands at 35 k-points) and 28 s (bands at 72 k-points) on 4 vCPUs (AMD EPYC).", "r²SCAN single point with band energies (6 atoms, 9×9×9 k-mesh, bands at 320 k-points, spin-polarised): 20 s on 16 vCPUs (AMD EPYC).", "BoltzTraP2, band interpolation and Boltzmann transport, 2 runs (6 atoms, 14 bands): 7 s (35 irreducible k-points) and 8 s (72 irreducible k-points) on 4 vCPUs (Intel Xeon).", "Together these used 9.8 vCPU-minutes."]}}